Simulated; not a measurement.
{"formula": "SrSO4", "space_group": "Pnma", "property": "relaxed structure and ground state", "method": {"name": "revPBE", "program": "dft", "in_general": "The crystal is relaxed with density functional theory in a plane-wave PAW code, using revPBE, a GGA functional, with spin. DFT starts from a learned potential's guess (PET-MAD or PET-OMat) where that lies near the starting structure, and from the starting structure too where the guess goes far. A few collinear magnetic orders are tried wherever a moment survives, and the relaxation keeps the starting symmetry unless such an order lowers it. All this is at 0 K, for perfectly ordered crystals, without zero-point energy, spin–orbit coupling, a Hubbard U or long-range dispersion forces."}, "values": {"volume_Å3_per_atom": 14.04, "density_g_per_cm3": 3.62, "formation_energy_eV_per_atom": -2.034, "band_gap_eV": 5.82, "least_direct_gap_eV": 5.89, "magnetic_order": "none"}, "structure": {"cell": {"a": 8.568, "b": 5.565, "c": 7.07}, "sites": [["Sr", "4c", 0.1862, 0.25, 0.1579], ["S", "4c", 0.059, 0.25, 0.6821], ["O", "4c", 0.1878, 0.25, 0.5393], ["O", "4c", 0.4024, 0.25, 0.9069], ["O", "8d", 0.0755, 0.0298, 0.8065]], "relaxed_in": "revPBE", "starting_structure": "a measured one from the Crystallography Open Database", "before_relaxation": {"space_group": "Pnma", "cell": {"a": 8.355, "b": 5.346, "c": 6.867}, "sites": [["Sr", "4c", 0.1839, 0.25, 0.1582], ["S", "4c", 0.062, 0.25, 0.685], ["O", "4c", 0.1929, 0.25, 0.5418], ["O", "4c", 0.4048, 0.25, 0.9077], ["O", "8d", 0.0778, 0.0256, 0.8107]]}}, "measured": ["Measured at an unlisted temperature: a = 8.355 Å, b = 5.346 Å and c = 6.867 Å (Jacobsen et al., The Canadian Mineralogist 36, 1053, 1998; COD 9004483). The relaxed volume is 9.9% larger. In the measured cell, the relaxed fractional coordinates put every atom within 0.05 Å of its measured place."], "notes_on_the_results": {"notes": ["Relaxed SrSO₄: space group Pnma, 24 atoms in the primitive cell, 14.04 Å³ per atom, 3.62 g/cm³", "Neighbours: Sr has 10 O at 2.57 to 3.10 Å [2 more O at 3.38 Å]. S has 4 O (1 at 1.48, 1 at 1.50 and 2 at 1.51 Å). O1 has 1 S at 1.50 Å and 3 Sr (1 at 2.70 and 2 at 3.10 Å). O2 has 1 S at 1.48 Å and 1 Sr at 2.57 Å. O3 has 1 S at 1.51 Å and 3 Sr (1 at 2.74, 1 at 2.77 and 1 at 2.93 Å).", "Formation energy: −2.034 eV per atom, from fcc Sr (space group Fm-3m, ferromagnetic in revPBE, unlike the real metal), orthorhombic S₈ (space group Fddd) and O₂ molecules.", "Magnetism: no moments survive from a start with parallel spins.", "Band gap (revPBE): 5.82 eV, indirect, from a point near k = (0, 0, 0.3) to Γ. At their nearest, the two edges' k-points lie 0.27 Å⁻¹ apart. The least direct gap is 5.89 eV, at Γ. Here k is in the reciprocal axes of the conventional cell."]}, "run_times": {"this_calculation": ["revPBE single point, 2 runs (24 atoms): 28 s (120 k-points) and 42 s (36 k-points, spin-polarised) on 4 vCPUs (Intel Xeon).", "revPBE relaxation (24 atoms, 36 k-points, 8 steps): 2.1 min on 4 vCPUs (Intel Xeon).", "revPBE single point with band energies (24 atoms, 36 k-points, bands at 56 k-points): 18 s on 16 vCPUs (Intel Xeon).", "revPBE single point with band energies (24 atoms, 36 k-points, bands at 17 k-points): 12 s on 4 vCPUs (Intel Xeon).", "Together these used 19 vCPU-minutes."]}}